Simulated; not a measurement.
{"compound": "Hf(C16H36N4P2)(Me)2", "formula": "C18H42HfN4P2", "g_per_mol": 555.0, "ligands_with_charges_guessed_from_their_bond_lengths": {"C16H36N4P2": "CC(C)(C)[N-]P1N(C(C)(C)C)P([N-]C(C)(C)C)N1C(C)(C)C, bound by 3 N", "Me": "[CH3-], bound by 1 C"}, "crystal": "The start is a measured structure (at 173 K, Axenov et al., 2005, doi:10.1021/om0492303; COD 4075725). Some of its sites were disordered, and only one of each was kept. As it's used here, it's in P2_12_12_1 and is made of molecules, with 4 C18H42HfN4P2 in a primitive cell.", "method": "Plane-wave PAW DFT in VASP 6.6.1, at 520 eV, without spin–orbit coupling. rev-vdW-DF2 relaxed the crystal, with its cell and in its starting symmetry unless a mode at Γ proved clearly unstable, and the free molecule. r²SCAN-D4, r²SCAN+rVV10 and, in all but the dearest crystals, PBE0-D4 are single points on those structures. The compound is taken to stay this crystal and to evaporate whole: melting, other crystal forms, the loss of a ligand and decomposition weren't calculated, so a value doesn't show that it can be sublimed. Each molecule is in a cube that keeps it over 9 Å from its images, with a dipole correction. The crystal's k-mesh is 2×1×1 for its energies, in a primitive cell of 9.8×15.0×16.5 Å, and repeats over at least 10.5 Å for its relaxation. PBE0's exact exchange is cut off at 7 Å in both phases. No larger or smaller molecule was tried in the vapour. Its vibrations weren't calculated, so it has no vapour pressure, and the crystal's stability is untested.", "known_errors": ["In a check against measurements, rev-vdW-DF2 met our marks for enthalpies and temperatures, but missed our mark for changes between like compounds. They're mostly halides, carbonyls, cyclopentadienyls and β-diketonates, with no amide or alkoxide. Some vibrations, single points and gases' shapes were redone after its first scores.", "On 69 measured crystals the enthalpy's mean error was 13% in rev-vdW-DF2, 13% in r²SCAN-D4, 19% in r²SCAN+rVV10 and 11% in PBE0-D4, with biases of +8%, +3%, +17% and +3%. Part of that is the measurements', as two of one compound differ by 13% on average, in the 39 that have several. In rev-vdW-DF2 the change between 92 like pairs was off by 14 kJ/mol (81% of its mean size), with the right sign in 40 of the 53 changes of 10 kJ/mol or more.", "On 29, the kelvins at which a measured pressure is reached were off by 8%, 12%, 8% and 12%, in that order of methods, and the pressures by a mean 1.0, 1.6, 1.0 and 1.7 powers of ten. For the 16 metal-organics, hypothetical packings included, log10 of the calculated pressure over the measured one averaged +1.2, +1.9, +0.1 and +2.4, and 9 M(acac)3's entropies of sublimation were 12 to 20% too high, which r²SCAN+rVV10's high enthalpies offset.", "Hypothetical packings were off by 24% in 25 enthalpies and 15% in 6 temperatures, in rev-vdW-DF2. The worst temperature, ZrBr4's, was off by -44%.", "A second DFT program, our DFT code, repeated 44 early crystals' static energies on the same structures. It differed by a mean 1.5% in r²SCAN+rVV10, but was always lower in rev-vdW-DF2: by 4 to 7% for compounds with carbon, and by up to 18% for halides.", "In small crystals, 680 eV (six tested) or finer grids (five) moved the static energies by 0.6% at most. Another 3 Å on the least vacuum and the mesh's least repeat (eleven) moved them by up to 0.3%, or 2% in SbI3. A larger cell for the vibrations moved six crystals' entropies by up to 1.6%, and their lowest optical modes by up to 7%, but in 39 whose first cell had forces of over 0.04 eV/Å it moved the entropy by up to 6%, and in 17 of those a low mode by 10 to 58%. ", "For a random 30 early molecules of over 35 atoms, a longer search of the gas's shapes, from another seed, gained at most 0.6 kJ/mol (0.3% of the static energy). "], "spin": {"net_unpaired_electrons": "0", "about": "No other spin of the crystal's own molecule was calculated."}, "sublimation": [{"change": "Hf(C16H36N4P2)(Me)2, crystal → Hf(C16H36N4P2)(Me)2, gas", "static_energy_kJ_per_mol": {"rev-vdW-DF2": 129.9, "r²SCAN-D4": 110.7, "r²SCAN+rVV10": 131.6, "PBE0-D4": 105.9, "range": "25.7 kJ/mol, 22% of their mean size"}, "enthalpy_at_298_K_kJ_per_mol_guessed_as_2RT_less": {"rev-vdW-DF2": 125.0, "r²SCAN-D4": 105.8, "r²SCAN+rVV10": 126.6, "PBE0-D4": 100.9, "range": "25.7 kJ/mol, 22% of their mean size"}}], "parts_of_the_first_static_energy_kJ_per_mol": {"parting_the_rigid_molecules_in_rev-vdW-DF2": 132.5, "their_relaxing_in_the_gas_in_rev-vdW-DF2": -2.6, "the_D4_term_of_r²SCAN-D4": 80.7, "the_D4_term_of_PBE0-D4": 122.4}, "in_rev-vdW-DF2": {"mean_bonds_Å": {"measured": {"Hf–N": 2.201, "Hf–C": 2.231}, "relaxed_crystal": {"Hf–N": 2.186, "Hf–C": 2.231}, "gas": {"Hf–N": 2.193, "Hf–C": 2.23}}, "crystal": {"density_g_per_cm3": 1.526, "short_contacts_between_molecules_Å": {"C···H": 2.76, "H···H": 2.2, "P···H": 3.04}, "space_group": "P2_12_12_1", "hall_symbol": "P 2ac 2ab", "cell_Å_and_degrees": [9.79, 14.994, 16.453, 90.0, 90.0, 90.0], "fractional_sites": "Hf 0.2050 0.6514 0.2150; P 0.1316 0.7264 0.3765; P 0.1000 0.8346 0.2450; N 0.2011 0.8221 0.3321; N 0.2167 0.6351 0.3408; N 0.1724 0.7784 0.1658; N 0.0327 0.7325 0.2850; C 0.3054 0.8757 0.4585; C 0.4481 0.8557 0.3334; C 0.2742 0.9782 0.3407; C 0.4237 0.5969 0.4209; C 0.1908 0.5501 0.4697; C 0.2898 0.4798 0.3457; C 0.2102 0.7452 0.0227; C 0.3435 0.8682 0.0899; C 0.0933 0.8867 0.0612; C 0.8318 0.7154 0.1969; C 0.8625 0.6193 0.3210; C 0.8071 0.7816 0.3362; C 0.3062 0.8821 0.3655; C 0.2800 0.5672 0.3944; C 0.2047 0.8201 0.0865; C 0.8835 0.7125 0.2848; C 0.1193 0.5358 0.1482; C 0.4305 0.6473 0.1910; H 0.2048 0.8941 0.4835; H 0.3833 0.9210 0.4835; H 0.3303 0.8076 0.4793; H 0.4516 0.8604 0.2666; H 0.4717 0.7864 0.3507; H 0.5278 0.8997 0.3588; H 0.1732 0.9987 0.3635; H 0.2743 0.9856 0.2740; H 0.3523 0.0238 0.3651; H 0.4890 0.6090 0.3674; H 0.4725 0.5455 0.4592; H 0.4188 0.6591 0.4567; H 0.0859 0.5337 0.4510; H 0.1871 0.6088 0.5100; H 0.2320 0.4936 0.5046; H 0.3532 0.4882 0.2908; H 0.1871 0.4574 0.3270; H 0.3369 0.4268 0.3828; H 0.1108 0.7108 0.0190; H 0.2896 0.6956 0.0379; H 0.2343 0.7726 0.9622; H 0.3405 0.9233 0.1343; H 0.3697 0.8968 0.0300; H 0.4252 0.8216 0.1080; H 0.1156 0.9135 0.0002; H 0.0874 0.9430 0.1040; H 0.9925 0.8539 0.0594; H 0.8864 0.6667 0.1585; H 0.8464 0.7823 0.1704; H 0.7219 0.6995 0.1953; H 0.9011 0.6166 0.3838; H 0.9154 0.5677 0.2852; H 0.7525 0.6035 0.3224; H 0.8491 0.7838 0.3984; H 0.6980 0.7643 0.3403; H 0.8162 0.8486 0.3094; H 0.2056 0.4913 0.1324; H 0.0664 0.5519 0.0906; H 0.0487 0.4953 0.1856; H 0.4543 0.6449 0.1251; H 0.4797 0.5882 0.2188; H 0.4821 0.7068 0.2159"}, "gas": {"Hf(C16H36N4P2)(Me)2": {"search": "The learned potential OrbMol-v2 relaxed 32 shaken starts, with any groups turned, and no other isomer tried. DFT relaxed the shape that it has in the crystal's start, and the potential's lowest. The first ended lower, by 0.7 kJ/mol.", "ligand_atoms_at_bonding_distance": "Hf has 2 C and 3 N", "dipole_D": 1.43, "structure_Å": "Hf 0.397 -0.721 -0.834; P 0.163 0.124 2.014; P -1.646 1.149 0.266; N -0.283 1.633 1.250; N 1.314 -0.686 1.050; N -1.097 0.679 -1.279; N -1.165 -0.436 0.949; C 0.797 3.068 2.920; C 1.387 3.288 0.489; C -0.871 4.013 1.316; C 3.643 0.073 1.445; C 2.571 -1.555 3.025; C 3.126 -2.269 0.699; C -1.378 0.287 -3.663; C -0.799 2.588 -2.836; C -3.087 1.635 -2.443; C -3.128 -1.741 0.259; C -1.454 -2.693 1.873; C -2.974 -0.826 2.595; C 0.255 2.984 1.487; C 2.646 -1.091 1.561; C -1.588 1.304 -2.531; C -2.181 -1.421 1.422; C 0.208 -2.712 -1.804; C 2.054 0.271 -1.965; H 0.003 2.859 3.653; H 1.199 4.075 3.111; H 1.611 2.344 3.084; H 1.015 3.231 -0.545; H 2.203 2.559 0.598; H 1.797 4.297 0.656; H -1.691 3.818 2.024; H -1.288 3.986 0.297; H -0.482 5.028 1.494; H 3.705 0.431 0.407; H 4.650 -0.238 1.769; H 3.327 0.915 2.082; H 1.851 -2.381 3.134; H 2.259 -0.739 3.694; H 3.559 -1.910 3.357; H 3.198 -1.983 -0.362; H 2.429 -3.118 0.786; H 4.124 -2.606 1.022; H -1.949 -0.633 -3.464; H -0.313 0.023 -3.767; H -1.714 0.703 -4.626; H -0.965 3.338 -2.047; H -1.119 3.027 -3.795; H 0.279 2.377 -2.891; H -3.440 2.039 -3.405; H -3.293 2.383 -1.663; H -3.671 0.730 -2.211; H -2.579 -2.166 -0.595; H -3.654 -0.836 -0.084; H -3.883 -2.472 0.587; H -0.759 -2.481 2.701; H -0.878 -3.136 1.045; H -2.187 -3.436 2.223; H -2.302 -0.585 3.434; H -3.730 -1.542 2.954; H -3.492 0.095 2.284; H 0.954 -2.762 -2.623; H -0.778 -2.897 -2.267; H 0.422 -3.564 -1.134; H 2.992 -0.314 -1.901; H 2.286 1.289 -1.609; H 1.816 0.352 -3.043"}}}, "run_times": ["r²SCAN single point on a molecule, to choose its spin, in VASP (67 atoms): 75 s on 32 vCPUs (Intel Xeon).", "rev-vdW-DF2 relaxation of a crystal and its cell in VASP (268 atoms): 4,536 s on 32 vCPUs (AMD EPYC).", "single points on a crystal, up to r²SCAN+rVV10, in VASP (268 atoms): 928 s on 32 vCPUs (AMD EPYC).", "single points on a crystal, up to PBE0, in VASP (268 atoms): 2,410 s on 32 vCPUs (AMD EPYC).", "rev-vdW-DF2 single point on a molecule in its crystal's shape, in VASP (67 atoms): 138 s on 32 vCPUs (Intel Xeon).", "a search of a molecule's shapes, with the learned potential OrbMol-v2 (67 atoms): 232 s on 8 vCPUs (AMD EPYC).", "rev-vdW-DF2 relaxation of a molecule in VASP, 2 runs (67 atoms): 287 to 1,409 s each on 32 vCPUs (AMD EPYC).", "single points on a molecule, up to r²SCAN+rVV10, in VASP (67 atoms): 343 s on 32 vCPUs (AMD EPYC).", "single points on a molecule, up to PBE0, in VASP (67 atoms): 228 s on 32 vCPUs (AMD EPYC)."]}